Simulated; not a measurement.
{"formula": "CdSe0.114S0.886", "space_group": "F-43m", "property": "random alloy", "of": {"alloy": "CdSe1-xSx", "x": 0.886}, "method": {"name": "r²SCAN+rVV10 on a special quasirandom cell of 70 atoms, at 0 K and without the entropy of mixing; the gap is HSE06's without spin–orbit coupling, self-consistent on one k-point, plus what a dense mesh adds in the end members, and with degenerate band edges averaged", "program": "The DFT code, and icet 4.0 for the arrangement", "known_error": "In our tests on 14 alloys of tetrahedral semiconductors, the gap (with spin–orbit coupling, where that was calculated) was on average 0.2 eV narrower than the measured one (mostly at low temperature); and six alloys' interaction parameters lay on average 0.03 eV from those fitted to phase diagrams, usually above."}, "notes": ["The cell holds only 4 Se atoms, so it is a rough stand-in for a random alloy, above all for the bowing.", "The distances are means over each shared site's 4 nearest atoms.", "The formation energy is relative to hcp Cd, orthorhombic S₈ and trigonal Se.", "Our list of phases has no other structure of this formula, so none was compared."], "values": {"band_gap_eV": 2.05, "band_gap_with_spin_orbit_eV": 2.02, "gap_type": "direct", "valence_top_at": "Γ", "conduction_bottom_at": "Γ", "bowing_at_this_x_eV": 0.24, "bowing_with_spin_orbit_eV": 0.32, "end_members_gaps_in_this_structure_eV": {"CdSe": 1.52, "CdS": 2.14}, "mixing_energy_meV_per_atom": 1.6, "interaction_parameter_eV_per_shared_site": 0.031, "formation_energy_eV_per_atom": -0.775, "density_g_per_cm3": 4.9, "volume_Å3_per_atom": 25.39, "volume_above_vegards_law_percent": -0.1, "mean_nearest_neighbour_distances_Å": {"Cd–Se": 2.63, "Cd–S": 2.54}}, "structure": {"cell": {"a": 5.878}, "sites": [["Cd", "4a", 0, 0, 0], [{"Se": 0.114, "S": 0.886}, "4c", 0.25, 0.25, 0.25]], "relaxed_in": "r²SCAN+rVV10", "starting_structure": "one between the relaxed CdSe and CdS, both begun in the structure of CdSe, which is a calculated one from the Materials Project"}, "ground_state": {"method": "r²SCAN+rVV10", "program": "dft", "energy_above_hull_meV_per_atom": 4}, "notes_on_the_results": {"notes": ["The gap with spin–orbit coupling is HSE06's, less the 0.03 eV that the coupling takes from r²SCAN+rVV10's gap in this cell.", "The structure is the supercell's average, in CdSe's symmetry, and the atoms lie up to 0.13 Å from its sites. A learned potential took the relaxation's first steps, and DFT finished it."]}, "run_times": {"this_property": ["r²SCAN+rVV10 single point, 6 runs (2 atoms): from 4 s (9×9×9 k-mesh) to 6 s (280 k-points) on 4 vCPUs, summing to 30 s.", "r²SCAN+rVV10 relaxation, 2 runs (2 atoms, 4 steps): 5 s (7×7×7 k-mesh) and 5 s (6×6×6 k-mesh) on 4 vCPUs.", "r²SCAN+rVV10 relaxation (70 atoms, 2×2×2 k-mesh, 3 steps): 62 s on 16 vCPUs (AMD EPYC).", "r²SCAN+rVV10 single point with band energies, 6 runs (2 atoms): from 4 s to 5 s (both of those: 6×6×6 k-mesh, bands at 45 k-points) on 4 vCPUs, summing to 25 s.", "r²SCAN+rVV10 single point with band energies (70 atoms, 1 k-point, bands at 1 k-point): 18 s on 16 vCPUs (AMD EPYC).", "The learned potential PET-MAD, first guess at the structure, which DFT may not use (2 atoms): 13 s on 4 vCPUs (AMD EPYC).", "The learned potential PET-MAD, relaxations of the shaken end members, with the choice of their supercell (70 atoms): 46 s on 4 vCPUs (AMD EPYC).", "HSE06 single point with band energies, 4 runs (2 atoms, bands at 2 k-points): from 6 s (35 k-points) to 11 s (7×7×7 k-mesh) on 16 vCPUs (AMD EPYC), summing to 34 s.", "icet and the learned potential PET-MAD, search for a special quasirandom structure, and its relaxation to start DFT from (70 atoms): 28 s on 4 vCPUs (AMD EPYC).", "r²SCAN+rVV10+SOC single point with band energies, 2 runs (2 atoms, 35 k-points, bands at 2 k-points): 6 to 7 s each on 4 vCPUs (AMD EPYC).", "r²SCAN+rVV10+SOC single point with band energies (70 atoms, 1 k-point, bands at 1 k-point): 50 s on 16 vCPUs (AMD EPYC).", "HSE06 single point with unfolded bands (70 atoms, 1 k-point, bands at 1 k-point): 10 min on 16 vCPUs (AMD EPYC).", "Together these used 3.6 vCPU-hours.", "Its runs, timed or not, include those on its pure end members."]}}